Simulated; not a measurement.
{"title": "The resistivity that dilute Si adds to Ir", "method": "Plane-wave PAW DFT in our DFT code, at 570 eV with a Fermi–Dirac smearing of 0.1 eV. In a small cell of 64 sites, r²SCAN relaxed each defect from one or more shaken starts with no symmetry, and the lowest end was searched for lower electronic and magnetic states in each functional but LAK, which is run without spin, and only where r²SCAN finds no moment. A moment that gains under 0.01 eV is dropped. That form, and up to two within 0.2 eV of it, were then relaxed with their symmetry held in a large cell of 216 sites at the crystal's own lattice, which chose between them. The resistivity is that of a lone defect in the infinite metal, to all orders in the large cell's self-consistent potential (on 4×4×4 k-points), and is averaged over its equivalent sites and orientations. One at.% is one defect for each 100 of the crystal's atoms. PBEsol, RPBE and LAK take the same structure, scaled to their own volume of the crystal. It's the cold, dilute limit, with no phonons, clusters or Kondo effect, and with no spin–orbit coupling unless that is named.", "our tests": "In our r²SCAN tests on about ten symmetric defects in six good metals, a denser mesh or a smearing of 0.04 eV changed the resistivity by at most 2%, and a cell of half the size by at most 4% (or 5% for one very weak scatterer). On 28 impurities' places, about twice as many fresh starts of the same kinds found nothing lower by more than about 0.01 eV, but other kinds of start often did. The functionals' spread is no bound on the error. Where H, B, C, N, O, F, P, S, Cl or Ar stands for a host atom, it was also searched from farther off that site. That found a lower form or pair at about one site in five, as their records say. Other guests had that search only in a few roomy hosts. About 600 of the searched sites also had a wider search in VASP, which led to a still lower form or pair at about 4% of them, so some of the rest probably have one too.", "lab check": "This method passed its lab check on elemental metals. The main method differed from the measured residual resistivities of 67 solutes and vacancies, in 12 elemental metals, by 30% on average, where our limit for passing is 35%. The 6 vacancies were off by a factor of 1.6 on average (5 too high), and the 12 solutes in cobalt by a factor of 1.6 on average (11 too low). The worst was a magnetic solute, too low by a factor of 4.9 in r²SCAN, but within a quarter in three other functionals. The main method differed from 6 less certain values, among them Ru's only two, by a factor of 2.3 on average. We found no measurement for Rh, Ir or a compound.", "host": {"formula": "Ir", "structure": "fcc", "space group": "Fm-3m (225)", "a, b and c in r²SCAN, Å": [3.846, 3.846, 3.846]}, "defects": [{"defect": "Si on the Ir site", "the added resistivity in the dilute limit, in µΩ·cm per at.%, as a mean over directions": {"r²SCAN": 3.99, "PBEsol": 3.95, "RPBE": 4.0, "LAK": 4.11}, "the methods' range, as % of their mean": 4, "that resistivity from the small cell, in r²SCAN": {"relaxed": 3.98, "with the host's atoms left on their sites": 4.0, "relaxed, with spin–orbit coupling": 4.56}, "the relaxed defect, in r²SCAN": {"nearest atoms' distances from it, Å (and those of their sites in the perfect crystal)": ["12 Ir at 2.70 (2.72)"], "largest move of a host atom, Å": 0.02, "swelling of the crystal at a fixed number of sites, Å³, from the stress": -1.8, "Bader charge, e": 1.01}, "search": {"starts": 1}}], "series": ["The resistivity of Si in place of an atom in conductors for wiring", "The resistivity of foreign atoms on the Ir site of Ir"], "structures, in r²SCAN": {"crystal": {"primitive vectors, Å": [[0.0, 1.9228, 1.9228], [1.9228, 0.0, 1.9228], [1.9228, 1.9228, 0.0]], "atoms, Å": ["Ir 0 0 0"], "supercell, in primitive vectors": [[6, 0, 0], [0, 6, 0], [0, 0, 6]]}, "Si on the Ir site": {"place in the crystal, Å": [0.0, 0.0, 0.0], "nearest atoms, from there": ["Si 0 0 0", "Ir 1.906 1.906 0", "Ir -1.906 -1.906 0", "Ir 1.906 0 1.906", "Ir 0 -1.906 1.906", "Ir -1.906 0 -1.906", "Ir 0 1.906 -1.906", "Ir 0 1.906 1.906", "Ir -1.906 0 1.906", "Ir -1.906 1.906 0", "Ir 0 -1.906 -1.906", "Ir 1.906 0 -1.906", "Ir 1.906 -1.906 0", "Ir 0 0 3.84", "Ir 0 3.84 0", "Ir -3.84 0 0", "Ir 3.84 0 0", "Ir 0 -3.84 0", "Ir 0 0 -3.84"]}}, "run_times": ["r²SCAN relaxation of the perfect crystal in our DFT code (1 atoms): 4 s on 8 vCPUs (AMD EPYC).", "r²SCAN relaxations from several starts, without symmetry, in our DFT code (64 atoms): 640 s on 16 vCPUs (AMD EPYC).", "r²SCAN search for lower electronic states in our DFT code (64 atoms): 502 s on 16 vCPUs (AMD EPYC).", "PBEsol stresses of the perfect crystal, for its volume, in our DFT code (1 atoms): 7 s on 8 vCPUs (AMD EPYC).", "PBEsol search for lower electronic states in our DFT code (64 atoms): 169 s on 16 vCPUs (AMD EPYC).", "RPBE stresses of the perfect crystal, for its volume, in our DFT code (1 atoms): 7 s on 8 vCPUs (AMD EPYC).", "RPBE search for lower electronic states in our DFT code (64 atoms): 459 s on 16 vCPUs (AMD EPYC).", "r²SCAN relaxation in our DFT code (216 atoms): 150 s on 16 vCPUs (AMD EPYC).", "r²SCAN residual resistivity in our DFT code, 3 runs (64 to 216 atoms): 50 to 657 s each on 16 vCPUs (AMD EPYC).", "PBEsol residual resistivity in our DFT code (216 atoms): 430 s on 16 vCPUs (AMD EPYC).", "RPBE residual resistivity in our DFT code (216 atoms): 513 s on 16 vCPUs (AMD EPYC).", "LAK stresses of the perfect crystal, for its volume, in our DFT code (1 atoms): 8 s on 8 vCPUs (AMD EPYC).", "LAK residual resistivity in our DFT code (216 atoms): 634 s on 16 vCPUs (AMD EPYC).", "r²SCAN+SOC residual resistivity in our DFT code (64 atoms): 352 s on 16 vCPUs (AMD EPYC).", "r²SCAN single point on the perfect supercell in our DFT code, 2 runs (64 to 216 atoms): 8 to 52 s each on 16 vCPUs (AMD EPYC).", "PBEsol single point on the perfect supercell in our DFT code (216 atoms): 41 s on 16 vCPUs (AMD EPYC).", "RPBE single point on the perfect supercell in our DFT code (216 atoms): 55 s on 16 vCPUs (AMD EPYC).", "r²SCAN stresses of the perfect crystal, for its volume, in our DFT code (1 atoms): 6 s on 8 vCPUs (AMD EPYC)."]}